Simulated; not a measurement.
{"material": "amorphous Al₀.₆P₀.₄O₁.₁₆N₀.₅ on GaN", "family": "amorphous insulators on GaN and silicon carbide", "design": {"channel": "GaN", "host": "Al", "guest": "P", "share": 0.4, "nitrogen": 0.3}, "what": "one periodic stack of amorphous Al₀.₆P₀.₄O₁.₁₆N₀.₅ and GaN(0001), with two interfaces", "formula": "Al29Ga120H18N146O61P19", "method": "Quenched from the melt with the learned potential PET-MAD, and partly relaxed in r²SCAN with the channel's inner planes held. The barriers use this stack's line-up, HSE06 edges for the channel, and dielectric-dependent PBE0 edges for the vibrating glass. The channel is two mirrored halves, whose backs are capped with hydrogen and face each other across a gap.", "check_against_measurements": {"summary": "Barriers for holes were compared with 18 photoemission values from three groups, mostly of simple oxides on GaN. A change of insulator within one group's values was 0.63 eV off, against 1.03 eV for predicting no change, but among the metal oxides alone it was hardly better than predicting no change. Barriers for electrons failed the same check (1.6 eV off, no better than no change), and oxynitrides, the interface's own dipole and the other properties are unchecked.", "properties": {"barrier for holes": {"bar": "missed, with an error in a change of 0.63 eV, where 0.5 was allowed and predicting no change gives 1.03", "least_change_taken_as_resolved": "0.65 eV"}}, "failed": {"barrier for electrons": "an error in a change of 1.63 eV, against a bar of 0.50 and 1.60 for predicting no change"}}, "known_limit": "Against 12 measured cases on GaN and SiC, ten of this method's conduction edges were within about 0.8 eV, as often high as low. MgO's was about 3 eV too low, and that of an oxide of Al and Ti 1.5 eV too high. So a change in the barrier for electrons between insulators was no better than predicting none.", "caveats": ["By our own rule, a cell is partly crystallised if its cations' strongest Bragg peak is over half a perfect crystal's. Glassy ones have 0.15 to 0.4 of it, and some lie between.", "The hybrid's gaps of these glasses can miss those of real films by about 2 eV either way. Silica's is 9.9 eV against a measured 8.9 (Afanas'ev and Stesmans, 2000), and MgO's barriers on GaN are 2.3 eV for holes and 0.1 for electrons, against a measured 1.2 and 2.8 (Supardan and colleagues, 2019)."], "against_photoemission": "This very pair wasn't compared. In the check's Al₂O₃ on GaN, the insulator's conduction edge over the channel's valence edge is 0.13 eV above the median of 3 series of measurements (whose values span 0.8 eV), and the barrier for holes is within 0.1 eV of the median of 2 series of measurements (whose values span 0.8 eV). In the check's Al₀.₆₄Ti₀.₃₆O₁.₆₈ on GaN, the insulator's conduction edge over the channel's valence edge is 1.55 eV above one group's measured value, and the barrier for holes is 0.66 eV above one group's measured value. Nitrogen moves the valence edge, and this design may miss by another amount.", "quench_ps": 13.8, "partly_crystallised": false, "strongest_bragg_peak_of_the_cations": 0.211, "barriers_ev": {"electrons": 2.65, "holes": 0.941}, "r2scan_gap_at_one_k_point_ev": 1.434, "largest_force_left_ev_angstrom": 0.125, "structure_from_learned_potential": {"lattice_angstrom": [[9.567, 5.524, 0.0], [-9.567, 5.524, 0.0], [0.0, 0.0, 45.279]], "sites_fractional": [["Ga", 0.0026, 0.5039, 0.6183], ["Ga", 0.1778, 0.8424, 0.618], ["Ga", 0.9922, 0.9918, 0.6218], ["Ga", 0.1537, 0.3189, 0.6241], ["Ga", 0.3365, 0.671, 0.618], ["Ga", 0.3377, 0.173, 0.6236], ["Ga", 0.4974, 0.5013, 0.624], ["Ga", 0.6711, 0.8315, 0.6176], ["Ga", 0.5037, 0.0056, 0.614], ["Ga", 0.6664, 0.3305, 0.6168], ["Ga", 0.8379, 0.6665, 0.6195], ["Ga", 0.8252, 0.1635, 0.617], ["N", 0.1702, 0.6694, 0.6046], ["N", 0.337, 0.0112, 0.6041], ["N", 0.1638, 0.1611, 0.6077], ["N", 0.325, 0.4943, 0.6087], ["N", 0.5042, 0.8335, 0.6041], ["N", 0.4996, 0.3378, 0.6071], ["N", 0.6644, 0.6589, 0.6055], ["N", 0.8355, 0.9997, 0.6045], ["N", 0.6674, 0.1688, 0.601], ["N", 0.8349, 0.4994, 0.6053], ["N", 0.0059, 0.836, 0.6051], ["N", 0.9993, 0.3337, 0.607], ["Ga", 0.1673, 0.6673, 0.5617], ["Ga", 0.333, 0.0025, 0.5616], ["Ga", 0.1663, 0.1653, 0.5639], ["Ga", 0.3321, 0.498, 0.5637], ["Ga", 0.501, 0.833, 0.5613], ["Ga", 0.4986, 0.3337, 0.5633], ["Ga", 0.6657, 0.6641, 0.5626], ["Ga", 0.8344, 0.9998, 0.5618], ["Ga", 0.6672, 0.1673, 0.5598], ["Ga", 0.8335, 0.5003, 0.562], ["Ga", 0.0007, 0.8345, 0.5623], ["Ga", 0.0011, 0.3336, 0.5628], ["N", 0.0, 0.5, 0.5482], ["N", 0.1667, 0.8333, 0.5482], ["N", 0.0, 0.0, 0.5482], ["N", 0.1667, 0.3333, 0.5482], ["N", 0.3333, 0.6667, 0.5482], ["N", 0.3333, 0.1667, 0.5482], ["N", 0.5, 0.5, 0.5482], ["N", 0.6667, 0.8333, 0.5482], ["N", 0.5, 0.0, 0.5482], ["N", 0.6667, 0.3333, 0.5482], ["N", 0.8333, 0.6667, 0.5482], ["N", 0.8333, 0.1667, 0.5482], ["Ga", 0.0, 0.5, 0.5049], ["Ga", 0.1667, 0.8333, 0.5049], ["Ga", 0.0, 0.0, 0.5049], ["Ga", 0.1667, 0.3333, 0.5049], ["Ga", 0.3333, 0.6667, 0.5049], ["Ga", 0.3333, 0.1667, 0.5049], ["Ga", 0.5, 0.5, 0.5049], ["Ga", 0.6667, 0.8333, 0.5049], ["Ga", 0.5, 0.0, 0.5049], ["Ga", 0.6667, 0.3333, 0.5049], ["Ga", 0.8333, 0.6667, 0.5049], ["Ga", 0.8333, 0.1667, 0.5049], ["N", 0.1667, 0.6667, 0.4908], ["N", 0.3333, 1.0, 0.4908], ["N", 0.1667, 0.1667, 0.4908], ["N", 0.3333, 0.5, 0.4908], ["N", 0.5, 0.8333, 0.4908], ["N", 0.5, 0.3333, 0.4908], ["N", 0.6667, 0.6667, 0.4908], ["N", 0.8333, 1.0, 0.4908], ["N", 0.6667, 0.1667, 0.4908], ["N", 0.8333, 0.5, 0.4908], ["N", 0.0, 0.8333, 0.4908], ["N", 1.0, 0.3333, 0.4908], ["Ga", 0.1667, 0.6667, 0.4476], ["Ga", 0.3333, 1.0, 0.4476], ["Ga", 0.1667, 0.1667, 0.4476], ["Ga", 0.3333, 0.5, 0.4476], ["Ga", 0.5, 0.8333, 0.4476], ["Ga", 0.5, 0.3333, 0.4476], ["Ga", 0.6667, 0.6667, 0.4476], ["Ga", 0.8333, 1.0, 0.4476], ["Ga", 0.6667, 0.1667, 0.4476], ["Ga", 0.8333, 0.5, 0.4476], ["Ga", 0.0, 0.8333, 0.4476], ["Ga", 1.0, 0.3333, 0.4476], ["N", 0.0, 0.5, 0.4334], ["N", 0.1667, 0.8333, 0.4334], ["N", 0.0, 0.0, 0.4334], ["N", 0.1667, 0.3333, 0.4334], ["N", 0.3333, 0.6667, 0.4334], ["N", 0.3333, 0.1667, 0.4334], ["N", 0.5, 0.5, 0.4334], ["N", 0.6667, 0.8333, 0.4334], ["N", 0.5, 0.0, 0.4334], ["N", 0.6667, 0.3333, 0.4334], ["N", 0.8333, 0.6667, 0.4334], ["N", 0.8333, 0.1667, 0.4334], ["Ga", 0.0, 0.5, 0.3902], ["Ga", 0.1667, 0.8333, 0.3902], ["Ga", 0.0, 0.0, 0.3902], ["Ga", 0.1667, 0.3333, 0.3902], ["Ga", 0.3333, 0.6667, 0.3902], ["Ga", 0.3333, 0.1667, 0.3902], ["Ga", 0.5, 0.5, 0.3902], ["Ga", 0.6667, 0.8333, 0.3902], ["Ga", 0.5, 0.0, 0.3902], ["Ga", 0.6667, 0.3333, 0.3902], ["Ga", 0.8333, 0.6667, 0.3902], ["Ga", 0.8333, 0.1667, 0.3902], ["N", 0.1667, 0.6667, 0.3761], ["N", 0.3333, 1.0, 0.3761], ["N", 0.1667, 0.1667, 0.3761], ["N", 0.3333, 0.5, 0.3761], ["N", 0.5, 0.8333, 0.3761], ["N", 0.5, 0.3333, 0.3761], ["N", 0.6667, 0.6667, 0.3761], ["N", 0.8333, 1.0, 0.3761], ["N", 0.6667, 0.1667, 0.3761], ["N", 0.8333, 0.5, 0.3761], ["N", 0.0, 0.8333, 0.3761], ["N", 1.0, 0.3333, 0.3761], ["H", 0.3333, 1.0, 0.3536], ["H", 0.1667, 0.1667, 0.3536], ["H", 0.3333, 0.5, 0.3536], ["H", 0.5, 0.8333, 0.3536], ["H", 0.6667, 0.6667, 0.3536], ["H", 0.6667, 0.1667, 0.3536], ["H", 0.8333, 0.5, 0.3536], ["H", 0.0, 0.8333, 0.3536], ["H", 1.0, 0.3333, 0.3536], ["Ga", 0.0014, 0.518, 0.0], ["Ga", 0.172, 0.8417, 0.0027], ["Ga", 0.9996, 0.0051, 0.9996], ["Ga", 0.1707, 0.3389, 0.0001], ["Ga", 0.3358, 0.6733, 0.9994], ["Ga", 0.3383, 0.1703, 0.999], ["Ga", 0.5015, 0.5093, 0.9982], ["Ga", 0.6634, 0.8389, 0.0045], ["Ga", 0.5033, 0.0053, 0.0006], ["Ga", 0.665, 0.3352, 0.9999], ["Ga", 0.8283, 0.6733, 0.0006], ["Ga", 0.8407, 0.1766, 0.0016], ["N", 0.1697, 0.6737, 0.015], ["N", 0.3378, 0.0069, 0.0152], ["N", 0.1683, 0.1666, 0.0136], ["N", 0.335, 0.5051, 0.0138], ["N", 0.4968, 0.8393, 0.0157], ["N", 0.5002, 0.3412, 0.0132], ["N", 0.6633, 0.6697, 0.0161], ["N", 0.8361, 0.0058, 0.0146], ["N", 0.6722, 0.1723, 0.0146], ["N", 0.8283, 0.5045, 0.0136], ["N", 0.9987, 0.8383, 0.0133], ["N", 0.0061, 0.3492, 0.0138], ["Ga", 0.1674, 0.6669, 0.0576], ["Ga", 0.3346, 0.0015, 0.0577], ["Ga", 0.1674, 0.1664, 0.057], ["Ga", 0.3343, 0.5008, 0.0568], ["Ga", 0.4984, 0.8339, 0.0581], ["Ga", 0.4998, 0.3348, 0.0566], ["Ga", 0.6654, 0.6655, 0.0582], ["Ga", 0.8344, 0.001, 0.0579], ["Ga", 0.6673, 0.1672, 0.0575], ["Ga", 0.8323, 0.5, 0.0571], ["Ga", 0.9994, 0.834, 0.0572], ["Ga", 0.0017, 0.3363, 0.0571], ["N", 0.0, 0.5, 0.0715], ["N", 0.1667, 0.8333, 0.0715], ["N", 0.0, 0.0, 0.0715], ["N", 0.1667, 0.3333, 0.0715], ["N", 0.3333, 0.6667, 0.0715], ["N", 0.3333, 0.1667, 0.0715], ["N", 0.5, 0.5, 0.0715], ["N", 0.6667, 0.8333, 0.0715], ["N", 0.5, 0.0, 0.0715], ["N", 0.6667, 0.3333, 0.0715], ["N", 0.8333, 0.6667, 0.0715], ["N", 0.8333, 0.1667, 0.0715], ["Ga", 0.0, 0.5, 0.1147], ["Ga", 0.1667, 0.8333, 0.1147], ["Ga", 0.0, 0.0, 0.1147], ["Ga", 0.1667, 0.3333, 0.1147], ["Ga", 0.3333, 0.6667, 0.1147], ["Ga", 0.3333, 0.1667, 0.1147], ["Ga", 0.5, 0.5, 0.1147], ["Ga", 0.6667, 0.8333, 0.1147], ["Ga", 0.5, 0.0, 0.1147], ["Ga", 0.6667, 0.3333, 0.1147], ["Ga", 0.8333, 0.6667, 0.1147], ["Ga", 0.8333, 0.1667, 0.1147], ["N", 0.1667, 0.6667, 0.1289], ["N", 0.3333, 1.0, 0.1289], ["N", 0.1667, 0.1667, 0.1289], ["N", 0.3333, 0.5, 0.1289], ["N", 0.5, 0.8333, 0.1289], ["N", 0.5, 0.3333, 0.1289], ["N", 0.6667, 0.6667, 0.1289], ["N", 0.8333, 1.0, 0.1289], ["N", 0.6667, 0.1667, 0.1289], ["N", 0.8333, 0.5, 0.1289], ["N", 0.0, 0.8333, 0.1289], ["N", 1.0, 0.3333, 0.1289], ["Ga", 0.1667, 0.6667, 0.1721], ["Ga", 0.3333, 1.0, 0.1721], ["Ga", 0.1667, 0.1667, 0.1721], ["Ga", 0.3333, 0.5, 0.1721], ["Ga", 0.5, 0.8333, 0.1721], ["Ga", 0.5, 0.3333, 0.1721], ["Ga", 0.6667, 0.6667, 0.1721], ["Ga", 0.8333, 1.0, 0.1721], ["Ga", 0.6667, 0.1667, 0.1721], ["Ga", 0.8333, 0.5, 0.1721], ["Ga", 0.0, 0.8333, 0.1721], ["Ga", 1.0, 0.3333, 0.1721], ["N", 0.0, 0.5, 0.1862], ["N", 0.1667, 0.8333, 0.1862], ["N", 0.0, 0.0, 0.1862], ["N", 0.1667, 0.3333, 0.1862], ["N", 0.3333, 0.6667, 0.1862], ["N", 0.3333, 0.1667, 0.1862], ["N", 0.5, 0.5, 0.1862], ["N", 0.6667, 0.8333, 0.1862], ["N", 0.5, 0.0, 0.1862], ["N", 0.6667, 0.3333, 0.1862], ["N", 0.8333, 0.6667, 0.1862], ["N", 0.8333, 0.1667, 0.1862], ["Ga", 0.0, 0.5, 0.2294], ["Ga", 0.1667, 0.8333, 0.2294], ["Ga", 0.0, 0.0, 0.2294], ["Ga", 0.1667, 0.3333, 0.2294], ["Ga", 0.3333, 0.6667, 0.2294], ["Ga", 0.3333, 0.1667, 0.2294], ["Ga", 0.5, 0.5, 0.2294], ["Ga", 0.6667, 0.8333, 0.2294], ["Ga", 0.5, 0.0, 0.2294], ["Ga", 0.6667, 0.3333, 0.2294], ["Ga", 0.8333, 0.6667, 0.2294], ["Ga", 0.8333, 0.1667, 0.2294], ["N", 0.1667, 0.6667, 0.2436], ["N", 0.3333, 1.0, 0.2436], ["N", 0.1667, 0.1667, 0.2436], ["N", 0.3333, 0.5, 0.2436], ["N", 0.5, 0.8333, 0.2436], ["N", 0.5, 0.3333, 0.2436], ["N", 0.6667, 0.6667, 0.2436], ["N", 0.8333, 1.0, 0.2436], ["N", 0.6667, 0.1667, 0.2436], ["N", 0.8333, 0.5, 0.2436], ["N", 0.0, 0.8333, 0.2436], ["N", 1.0, 0.3333, 0.2436], ["H", 0.3333, 1.0, 0.2661], ["H", 0.1667, 0.1667, 0.2661], ["H", 0.3333, 0.5, 0.2661], ["H", 0.5, 0.8333, 0.2661], ["H", 0.6667, 0.6667, 0.2661], ["H", 0.6667, 0.1667, 0.2661], ["H", 0.8333, 0.5, 0.2661], ["H", 0.0, 0.8333, 0.2661], ["H", 1.0, 0.3333, 0.2661], ["N", 0.1359, 0.6427, 0.7068], ["N", 0.522, 0.1614, 0.9118], ["Al", 0.6499, 0.7484, 0.879], ["P", 0.4051, 0.7532, 0.8584], ["O", 0.4119, 0.3418, 0.9142], ["O", 0.3938, 0.1374, 0.7412], ["O", 0.4024, 0.8859, 0.702], ["N", 0.3228, 0.2031, 0.6661], ["P", 0.0214, 0.1933, 0.9465], ["O", 0.563, 0.8283, 0.8593], ["O", 0.6026, 0.6381, 0.7529], ["P", 0.8385, 0.4572, 0.8835], ["O", 0.1735, 0.8566, 0.9622], ["O", 0.047, 0.6408, 0.759], ["N", 0.2212, 0.8477, 0.6591], ["N", 0.7329, 0.7174, 0.7033], ["O", 0.1228, 0.953, 0.7679], ["N", 0.6523, 0.1621, 0.7043], ["O", 0.356, 0.7388, 0.8895], ["P", 0.1169, 0.7302, 0.7325], ["Al", 0.4124, 0.8093, 0.7347], ["O", 0.3826, 0.163, 0.9593], ["Al", 0.0247, 0.933, 0.737], ["O", 0.7481, 0.3149, 0.8694], ["Al", 0.4359, 0.6061, 0.7593], ["O", 0.9464, 0.3096, 0.7546], ["O", 0.075, 0.2242, 0.6621], ["P", 0.814, 0.7906, 0.674], ["O", 0.9491, 0.4525, 0.9029], ["O", 0.8454, 0.2813, 0.8119], ["O", 0.7498, 0.5079, 0.8996], ["O", 0.7802, 0.0481, 0.7783], ["P", 0.7503, 0.711, 0.7379], ["P", 0.6406, 0.7054, 0.9489], ["O", 0.1456, 0.5551, 0.8069], ["O", 0.6281, 0.8232, 0.9646], ["O", 0.3635, 0.6137, 0.8383], ["O", 0.8317, 0.7205, 0.8036], ["N", 0.0365, 0.1251, 0.8558], ["O", 0.5157, 0.5703, 0.8785], ["O", 0.3926, 0.6444, 0.7231], ["O", 0.2756, 0.2273, 0.7761], ["N", 0.2826, 0.3381, 0.83], ["N", 0.0594, 0.8142, 0.7147], ["Al", 0.2069, 0.8769, 0.8301], ["Al", 0.5692, 0.4594, 0.8969], ["N", 0.9497, 0.9663, 0.6688], ["O", 0.985, 0.0274, 0.9539], ["Al", 0.4102, 0.1917, 0.8856], ["O", 0.9846, 0.6026, 0.9635], ["O", 0.5614, 0.0165, 0.8094], ["Al", 0.7704, 0.9806, 0.7423], ["O", 0.6953, 0.7991, 0.6567], ["P", 0.0738, 0.5041, 0.6879], ["Al", 0.2917, 0.9954, 0.7663], ["P", 0.4938, 0.0977, 0.8217], ["O", 0.5666, 0.2419, 0.8067], ["Al", 0.2864, 0.6616, 0.9244], ["P", 0.0735, 0.73, 0.9432], ["N", 0.4544, 0.4906, 0.6663], ["Al", 0.0489, 0.7319, 0.6776], ["O", 0.9458, 0.3742, 0.6982], ["Al", 0.9322, 0.7367, 0.8412], ["O", 0.7, 0.2974, 0.7517], ["O", 0.9852, 0.7727, 0.9249], ["O", 0.0235, 0.5532, 0.6596], ["N", 0.4998, 0.0124, 0.6557], ["Al", 0.1379, 0.1165, 0.6788], ["Al", 0.8942, 0.8613, 0.9298], ["P", 0.0869, 0.0228, 0.8721], ["Al", 0.5663, 0.2379, 0.7246], ["N", 0.8822, 0.7032, 0.6598], ["O", 0.2414, 0.49, 0.9131], ["Al", 0.8998, 0.109, 0.6774], ["N", 0.5114, 0.5497, 0.9551], ["O", 0.3302, 0.6748, 0.9601], ["P", 0.7032, 0.7095, 0.8198], ["Al", 0.3767, 0.5886, 0.685], ["N", 0.3153, 0.7905, 0.8351], ["Al", 0.072, 0.3934, 0.8959], ["O", 0.3058, 0.4552, 0.7764], ["O", 0.5839, 0.9006, 0.7477], ["O", 0.736, 0.0686, 0.8833], ["N", 0.0608, 0.3748, 0.8546], ["N", 0.7052, 0.7667, 0.9169], ["O", 0.8162, 0.6263, 0.7495], ["Al", 0.4585, 0.4595, 0.8458], ["P", 0.2409, 0.3212, 0.7946], ["O", 0.6545, 0.2794, 0.6556], ["P", 0.5165, 0.166, 0.947], ["O", 0.3328, 0.3511, 0.7125], ["N", 0.4032, 0.7275, 0.7837], ["Al", 0.9142, 0.215, 0.7858], ["N", 0.8456, 0.8718, 0.7477], ["N", 0.7711, 0.7464, 0.8523], ["N", 0.4679, 0.0858, 0.856], ["O", 0.664, 0.8102, 0.8066], ["O", 0.3373, 0.0158, 0.8054], ["O", 0.7892, 0.7278, 0.9627], ["P", 0.3707, 0.8734, 0.6696], ["Al", 0.9705, 0.4564, 0.8258], ["P", 0.1099, 0.2764, 0.8392], ["O", 0.126, 0.0985, 0.7183], ["O", 0.1533, 0.6984, 0.9204], ["O", 0.1933, 0.4807, 0.6786], ["O", 0.226, 0.1105, 0.8876], ["N", 0.1743, 0.3029, 0.9593], ["O", 0.2739, 0.8386, 0.7481], ["Al", 0.6265, 0.1386, 0.882], ["O", 0.0572, 0.743, 0.8129], ["Al", 0.332, 0.4162, 0.9352], ["O", 0.898, 0.1939, 0.9626], ["P", 0.42, 0.3502, 0.6843], ["P", 0.2969, 0.6666, 0.8109], ["Al", 0.8279, 0.2588, 0.726], ["P", 0.6501, 0.1483, 0.6697], ["Al", 0.9005, 0.0975, 0.8852], ["O", 0.3829, 0.7318, 0.6605], ["O", 0.9203, 0.561, 0.8567], ["O", 0.8561, 0.4959, 0.8013], ["N", 0.088, 0.9005, 0.8547], ["Al", 0.736, 0.3273, 0.7898], ["O", 0.5073, 0.3494, 0.8643], ["O", 0.6459, 0.3025, 0.9594], ["Al", 0.2803, 0.2111, 0.7375], ["N", 0.0114, 0.221, 0.9127], ["O", 0.9567, 0.9643, 0.8948], ["O", 0.5451, 0.3524, 0.7003], ["Al", 0.6025, 0.9085, 0.7885], ["O", 0.8548, 0.1047, 0.7148], ["O", 0.52, 0.0372, 0.9603], ["N", 0.7746, 0.1291, 0.6567], ["N", 0.0773, 0.2517, 0.8031], ["Al", 0.926, 0.655, 0.7822], ["O", 0.5744, 0.5596, 0.8172]]}, "structure_after_r2scan": {"lattice_angstrom": [[9.567, 5.524, 0.0], [-9.567, 5.524, 0.0], [0.0, 0.0, 45.279]], "sites_fractional": [["Ga", 0.0015, 0.5004, 0.6183], ["Ga", 0.1757, 0.8388, 0.6182], ["Ga", 0.9911, 0.9888, 0.6219], ["Ga", 0.1519, 0.3155, 0.6242], ["Ga", 0.3353, 0.6675, 0.6182], ["Ga", 0.3356, 0.1694, 0.6234], ["Ga", 0.4957, 0.4972, 0.6241], ["Ga", 0.6701, 0.8283, 0.6179], ["Ga", 0.5019, 0.0019, 0.6143], ["Ga", 0.6652, 0.3269, 0.6171], ["Ga", 0.8364, 0.6629, 0.6196], ["Ga", 0.8238, 0.1601, 0.6172], ["N", 0.1691, 0.6662, 0.6047], ["N", 0.3354, 0.0075, 0.6041], ["N", 0.1627, 0.1585, 0.6075], ["N", 0.3244, 0.4918, 0.6087], ["N", 0.5032, 0.8302, 0.6043], ["N", 0.4986, 0.3345, 0.6071], ["N", 0.6635, 0.6559, 0.6055], ["N", 0.8344, 0.9965, 0.6046], ["N", 0.6656, 0.1652, 0.6011], ["N", 0.8337, 0.496, 0.6054], ["N", 0.0044, 0.8331, 0.6051], ["N", 0.9979, 0.3305, 0.6069], ["Ga", 0.1672, 0.667, 0.5618], ["Ga", 0.3328, 0.0022, 0.5618], ["Ga", 0.166, 0.165, 0.5638], ["Ga", 0.3319, 0.4977, 0.5639], ["Ga", 0.5009, 0.8326, 0.5615], ["Ga", 0.4986, 0.3335, 0.5634], ["Ga", 0.6656, 0.6637, 0.5627], ["Ga", 0.8343, 0.9993, 0.562], ["Ga", 0.667, 0.167, 0.5599], ["Ga", 0.8333, 0.5, 0.5621], ["Ga", 0.0007, 0.8344, 0.5624], ["Ga", 0.001, 0.3332, 0.5629], ["N", 0.0, 0.5, 0.5482], ["N", 0.1667, 0.8333, 0.5482], ["N", 0.0, 0.0, 0.5482], ["N", 0.1667, 0.3333, 0.5482], ["N", 0.3333, 0.6667, 0.5482], ["N", 0.3333, 0.1667, 0.5482], ["N", 0.5, 0.5, 0.5482], ["N", 0.6667, 0.8333, 0.5482], ["N", 0.5, 0.0, 0.5482], ["N", 0.6667, 0.3333, 0.5482], ["N", 0.8333, 0.6667, 0.5482], ["N", 0.8333, 0.1667, 0.5482], ["Ga", 0.0, 0.5, 0.5049], ["Ga", 0.1667, 0.8333, 0.5049], ["Ga", 0.0, 0.0, 0.5049], ["Ga", 0.1667, 0.3333, 0.5049], ["Ga", 0.3333, 0.6667, 0.5049], ["Ga", 0.3333, 0.1667, 0.5049], ["Ga", 0.5, 0.5, 0.5049], ["Ga", 0.6667, 0.8333, 0.5049], ["Ga", 0.5, 0.0, 0.5049], ["Ga", 0.6667, 0.3333, 0.5049], ["Ga", 0.8333, 0.6667, 0.5049], ["Ga", 0.8333, 0.1667, 0.5049], ["N", 0.1667, 0.6667, 0.4908], ["N", 0.3333, 1.0, 0.4908], ["N", 0.1667, 0.1667, 0.4908], ["N", 0.3333, 0.5, 0.4908], ["N", 0.5, 0.8333, 0.4908], ["N", 0.5, 0.3333, 0.4908], ["N", 0.6667, 0.6667, 0.4908], ["N", 0.8333, 1.0, 0.4908], ["N", 0.6667, 0.1667, 0.4908], ["N", 0.8333, 0.5, 0.4908], ["N", 0.0, 0.8333, 0.4908], ["N", 1.0, 0.3333, 0.4908], ["Ga", 0.1667, 0.6667, 0.4476], ["Ga", 0.3333, 1.0, 0.4476], ["Ga", 0.1667, 0.1667, 0.4476], ["Ga", 0.3333, 0.5, 0.4476], ["Ga", 0.5, 0.8333, 0.4476], ["Ga", 0.5, 0.3333, 0.4476], ["Ga", 0.6667, 0.6667, 0.4476], ["Ga", 0.8333, 1.0, 0.4476], ["Ga", 0.6667, 0.1667, 0.4476], ["Ga", 0.8333, 0.5, 0.4476], ["Ga", 0.0, 0.8333, 0.4476], ["Ga", 1.0, 0.3333, 0.4476], ["N", 0.0, 0.5, 0.4334], ["N", 0.1667, 0.8333, 0.4334], ["N", 0.0, 0.0, 0.4334], ["N", 0.1667, 0.3333, 0.4334], ["N", 0.3333, 0.6667, 0.4334], ["N", 0.3333, 0.1667, 0.4334], ["N", 0.5, 0.5, 0.4334], ["N", 0.6667, 0.8333, 0.4334], ["N", 0.5, 0.0, 0.4334], ["N", 0.6667, 0.3333, 0.4334], ["N", 0.8333, 0.6667, 0.4334], ["N", 0.8333, 0.1667, 0.4334], ["Ga", 0.0, 0.5, 0.3902], ["Ga", 0.1667, 0.8333, 0.3902], ["Ga", 0.0, 0.0, 0.3902], ["Ga", 0.1667, 0.3333, 0.3902], ["Ga", 0.3333, 0.6667, 0.3902], ["Ga", 0.3333, 0.1667, 0.3902], ["Ga", 0.5, 0.5, 0.3902], ["Ga", 0.6667, 0.8333, 0.3902], ["Ga", 0.5, 0.0, 0.3902], ["Ga", 0.6667, 0.3333, 0.3902], ["Ga", 0.8333, 0.6667, 0.3902], ["Ga", 0.8333, 0.1667, 0.3902], ["N", 0.1667, 0.6667, 0.3761], ["N", 0.3333, 1.0, 0.3761], ["N", 0.1667, 0.1667, 0.3761], ["N", 0.3333, 0.5, 0.3761], ["N", 0.5, 0.8333, 0.3761], ["N", 0.5, 0.3333, 0.3761], ["N", 0.6667, 0.6667, 0.3761], ["N", 0.8333, 1.0, 0.3761], ["N", 0.6667, 0.1667, 0.3761], ["N", 0.8333, 0.5, 0.3761], ["N", 0.0, 0.8333, 0.3761], ["N", 1.0, 0.3333, 0.3761], ["H", 0.3333, 1.0, 0.3536], ["H", 0.1667, 0.1667, 0.3536], ["H", 0.3333, 0.5, 0.3536], ["H", 0.5, 0.8333, 0.3536], ["H", 0.6667, 0.6667, 0.3536], ["H", 0.6667, 0.1667, 0.3536], ["H", 0.8333, 0.5, 0.3536], ["H", 0.0, 0.8333, 0.3536], ["H", 1.0, 0.3333, 0.3536], ["Ga", 0.0014, 0.5152, 0.9998], ["Ga", 0.1715, 0.8389, 0.0023], ["Ga", 0.9994, 0.003, 0.9993], ["Ga", 0.1705, 0.3369, 0.9998], ["Ga", 0.3342, 0.6705, 0.9994], ["Ga", 0.3379, 0.168, 0.9987], ["Ga", 0.5009, 0.5079, 0.9981], ["Ga", 0.6628, 0.8372, 0.0042], ["Ga", 0.5028, 0.0033, 0.0006], ["Ga", 0.6645, 0.333, 0.9995], ["Ga", 0.8272, 0.6715, 0.0009], ["Ga", 0.8405, 0.1742, 0.0012], ["N", 0.1687, 0.6716, 0.0151], ["N", 0.337, 0.0046, 0.015], ["N", 0.1682, 0.1647, 0.0136], ["N", 0.3344, 0.5029, 0.0139], ["N", 0.496, 0.8372, 0.0156], ["N", 0.4999, 0.3393, 0.0131], ["N", 0.6625, 0.6685, 0.0162], ["N", 0.8357, 0.0038, 0.0146], ["N", 0.6724, 0.1708, 0.0145], ["N", 0.8281, 0.503, 0.0133], ["N", 0.9988, 0.8364, 0.0133], ["N", 0.0057, 0.3469, 0.0136], ["Ga", 0.1673, 0.6667, 0.0576], ["Ga", 0.3343, 0.0012, 0.0576], ["Ga", 0.1674, 0.1661, 0.0569], ["Ga", 0.334, 0.5005, 0.0568], ["Ga", 0.4982, 0.8336, 0.0579], ["Ga", 0.4997, 0.3346, 0.0565], ["Ga", 0.6652, 0.6655, 0.0582], ["Ga", 0.8343, 0.0007, 0.0577], ["Ga", 0.6674, 0.1672, 0.0573], ["Ga", 0.8322, 0.4998, 0.057], ["Ga", 0.9996, 0.8341, 0.0571], ["Ga", 0.0017, 0.3362, 0.0569], ["N", 0.0, 0.5, 0.0715], ["N", 0.1667, 0.8333, 0.0715], ["N", 0.0, 0.0, 0.0715], ["N", 0.1667, 0.3333, 0.0715], ["N", 0.3333, 0.6667, 0.0715], ["N", 0.3333, 0.1667, 0.0715], ["N", 0.5, 0.5, 0.0715], ["N", 0.6667, 0.8333, 0.0715], ["N", 0.5, 0.0, 0.0715], ["N", 0.6667, 0.3333, 0.0715], ["N", 0.8333, 0.6667, 0.0715], ["N", 0.8333, 0.1667, 0.0715], ["Ga", 0.0, 0.5, 0.1147], ["Ga", 0.1667, 0.8333, 0.1147], ["Ga", 0.0, 0.0, 0.1147], ["Ga", 0.1667, 0.3333, 0.1147], ["Ga", 0.3333, 0.6667, 0.1147], ["Ga", 0.3333, 0.1667, 0.1147], ["Ga", 0.5, 0.5, 0.1147], ["Ga", 0.6667, 0.8333, 0.1147], ["Ga", 0.5, 0.0, 0.1147], ["Ga", 0.6667, 0.3333, 0.1147], ["Ga", 0.8333, 0.6667, 0.1147], ["Ga", 0.8333, 0.1667, 0.1147], ["N", 0.1667, 0.6667, 0.1289], ["N", 0.3333, 1.0, 0.1289], ["N", 0.1667, 0.1667, 0.1289], ["N", 0.3333, 0.5, 0.1289], ["N", 0.5, 0.8333, 0.1289], ["N", 0.5, 0.3333, 0.1289], ["N", 0.6667, 0.6667, 0.1289], ["N", 0.8333, 1.0, 0.1289], ["N", 0.6667, 0.1667, 0.1289], ["N", 0.8333, 0.5, 0.1289], ["N", 0.0, 0.8333, 0.1289], ["N", 1.0, 0.3333, 0.1289], ["Ga", 0.1667, 0.6667, 0.1721], ["Ga", 0.3333, 1.0, 0.1721], ["Ga", 0.1667, 0.1667, 0.1721], ["Ga", 0.3333, 0.5, 0.1721], ["Ga", 0.5, 0.8333, 0.1721], ["Ga", 0.5, 0.3333, 0.1721], ["Ga", 0.6667, 0.6667, 0.1721], ["Ga", 0.8333, 1.0, 0.1721], ["Ga", 0.6667, 0.1667, 0.1721], ["Ga", 0.8333, 0.5, 0.1721], ["Ga", 0.0, 0.8333, 0.1721], ["Ga", 1.0, 0.3333, 0.1721], ["N", 0.0, 0.5, 0.1862], ["N", 0.1667, 0.8333, 0.1862], ["N", 0.0, 0.0, 0.1862], ["N", 0.1667, 0.3333, 0.1862], ["N", 0.3333, 0.6667, 0.1862], ["N", 0.3333, 0.1667, 0.1862], ["N", 0.5, 0.5, 0.1862], ["N", 0.6667, 0.8333, 0.1862], ["N", 0.5, 0.0, 0.1862], ["N", 0.6667, 0.3333, 0.1862], ["N", 0.8333, 0.6667, 0.1862], ["N", 0.8333, 0.1667, 0.1862], ["Ga", 0.0, 0.5, 0.2294], ["Ga", 0.1667, 0.8333, 0.2294], ["Ga", 0.0, 0.0, 0.2294], ["Ga", 0.1667, 0.3333, 0.2294], ["Ga", 0.3333, 0.6667, 0.2294], ["Ga", 0.3333, 0.1667, 0.2294], ["Ga", 0.5, 0.5, 0.2294], ["Ga", 0.6667, 0.8333, 0.2294], ["Ga", 0.5, 0.0, 0.2294], ["Ga", 0.6667, 0.3333, 0.2294], ["Ga", 0.8333, 0.6667, 0.2294], ["Ga", 0.8333, 0.1667, 0.2294], ["N", 0.1667, 0.6667, 0.2436], ["N", 0.3333, 1.0, 0.2436], ["N", 0.1667, 0.1667, 0.2436], ["N", 0.3333, 0.5, 0.2436], ["N", 0.5, 0.8333, 0.2436], ["N", 0.5, 0.3333, 0.2436], ["N", 0.6667, 0.6667, 0.2436], ["N", 0.8333, 1.0, 0.2436], ["N", 0.6667, 0.1667, 0.2436], ["N", 0.8333, 0.5, 0.2436], ["N", 0.0, 0.8333, 0.2436], ["N", 1.0, 0.3333, 0.2436], ["H", 0.3333, 1.0, 0.2661], ["H", 0.1667, 0.1667, 0.2661], ["H", 0.3333, 0.5, 0.2661], ["H", 0.5, 0.8333, 0.2661], ["H", 0.6667, 0.6667, 0.2661], ["H", 0.6667, 0.1667, 0.2661], ["H", 0.8333, 0.5, 0.2661], ["H", 0.0, 0.8333, 0.2661], ["H", 1.0, 0.3333, 0.2661], ["N", 0.1346, 0.6331, 0.7067], ["N", 0.5215, 0.1537, 0.9117], ["Al", 0.6509, 0.7395, 0.8791], ["P", 0.4057, 0.7425, 0.8595], ["O", 0.4118, 0.3354, 0.9148], ["O", 0.3919, 0.126, 0.7414], ["O", 0.3991, 0.8802, 0.7022], ["N", 0.3191, 0.1953, 0.6659], ["P", 0.0224, 0.1872, 0.9463], ["O", 0.5635, 0.8164, 0.8585], ["O", 0.5975, 0.6261, 0.7525], ["P", 0.8362, 0.4451, 0.8832], ["O", 0.174, 0.8454, 0.9617], ["O", 0.0427, 0.6274, 0.7587], ["N", 0.2191, 0.8398, 0.6592], ["N", 0.7295, 0.7078, 0.7032], ["O", 0.1217, 0.9443, 0.768], ["N", 0.6505, 0.1553, 0.7043], ["O", 0.3687, 0.7377, 0.8913], ["P", 0.1143, 0.719, 0.7327], ["Al", 0.4093, 0.8002, 0.734], ["O", 0.3809, 0.1561, 0.9592], ["Al", 0.0218, 0.9222, 0.7374], ["O", 0.7458, 0.3033, 0.869], ["Al", 0.4314, 0.5952, 0.7597], ["O", 0.9433, 0.2981, 0.7546], ["O", 0.0708, 0.2155, 0.6618], ["P", 0.8116, 0.7827, 0.6743], ["O", 0.9459, 0.4401, 0.903], ["O", 0.8421, 0.2668, 0.812], ["O", 0.7466, 0.4953, 0.8992], ["O", 0.7744, 0.0372, 0.7779], ["P", 0.7464, 0.7003, 0.738], ["P", 0.6417, 0.7021, 0.9489], ["O", 0.1436, 0.5417, 0.8078], ["O", 0.6286, 0.8197, 0.9644], ["O", 0.359, 0.5984, 0.8406], ["O", 0.8291, 0.7046, 0.8039], ["N", 0.0361, 0.1128, 0.8556], ["O", 0.5178, 0.5615, 0.8789], ["O", 0.3871, 0.6343, 0.7232], ["O", 0.2754, 0.217, 0.7762], ["N", 0.28, 0.3291, 0.8297], ["N", 0.0572, 0.8038, 0.7151], ["Al", 0.2045, 0.863, 0.8306], ["Al", 0.5659, 0.4455, 0.8964], ["N", 0.9474, 0.959, 0.6686], ["O", 0.9862, 0.0215, 0.9542], ["Al", 0.4096, 0.1771, 0.8842], ["O", 0.9867, 0.5906, 0.9624], ["O", 0.5576, 0.001, 0.81], ["Al", 0.7655, 0.9685, 0.7424], ["O", 0.6944, 0.7933, 0.6567], ["P", 0.0708, 0.4949, 0.6877], ["Al", 0.2898, 0.9845, 0.7668], ["P", 0.4919, 0.0841, 0.8219], ["O", 0.564, 0.2272, 0.8066], ["Al", 0.2839, 0.652, 0.9243], ["P", 0.0734, 0.7199, 0.9426], ["N", 0.4514, 0.482, 0.6665], ["Al", 0.0466, 0.7232, 0.6779], ["O", 0.9445, 0.3643, 0.6982], ["Al", 0.931, 0.7246, 0.8409], ["O", 0.6978, 0.2871, 0.7519], ["O", 0.9831, 0.7627, 0.9252], ["O", 0.019, 0.5445, 0.6597], ["N", 0.4979, 0.0057, 0.6559], ["Al", 0.1349, 0.1098, 0.6792], ["Al", 0.8952, 0.854, 0.93], ["P", 0.0867, 0.011, 0.8721], ["Al", 0.5644, 0.2293, 0.725], ["N", 0.8813, 0.697, 0.6599], ["O", 0.2396, 0.4815, 0.9125], ["Al", 0.8966, 0.1008, 0.6776], ["N", 0.5115, 0.5471, 0.9553], ["O", 0.323, 0.6638, 0.9603], ["P", 0.7033, 0.6995, 0.8201], ["Al", 0.3726, 0.5787, 0.6853], ["N", 0.3108, 0.7753, 0.8367], ["Al", 0.0696, 0.3824, 0.8958], ["O", 0.2996, 0.4417, 0.7755], ["O", 0.5781, 0.8867, 0.7479], ["O", 0.7353, 0.0573, 0.8836], ["N", 0.0553, 0.3592, 0.8546], ["N", 0.7069, 0.7622, 0.917], ["O", 0.8123, 0.6157, 0.7496], ["Al", 0.4546, 0.4525, 0.8461], ["P", 0.2378, 0.3099, 0.7944], ["O", 0.6525, 0.2729, 0.6556], ["P", 0.5151, 0.1599, 0.9468], ["O", 0.3277, 0.3396, 0.7126], ["N", 0.4023, 0.7136, 0.7855], ["Al", 0.9105, 0.2022, 0.7855], ["N", 0.8423, 0.8609, 0.7477], ["N", 0.7722, 0.7374, 0.8524], ["N", 0.4681, 0.0743, 0.8562], ["O", 0.6694, 0.8026, 0.8062], ["O", 0.335, 0.0023, 0.8059], ["O", 0.79, 0.7246, 0.963], ["P", 0.3688, 0.8666, 0.6697], ["Al", 0.9672, 0.4416, 0.8261], ["P", 0.1071, 0.2631, 0.8389], ["O", 0.1226, 0.0878, 0.7185], ["O", 0.1524, 0.6908, 0.919], ["O", 0.1904, 0.4725, 0.6776], ["O", 0.2268, 0.1009, 0.887], ["N", 0.1749, 0.2984, 0.9592], ["O", 0.2709, 0.8259, 0.7488], ["Al", 0.6264, 0.1277, 0.8822], ["O", 0.0563, 0.7318, 0.8126], ["Al", 0.3328, 0.4108, 0.935], ["O", 0.8993, 0.1878, 0.9625], ["P", 0.4166, 0.3409, 0.6846], ["P", 0.2945, 0.6524, 0.8124], ["Al", 0.8246, 0.249, 0.7261], ["P", 0.6476, 0.1419, 0.6698], ["Al", 0.9004, 0.0868, 0.8849], ["O", 0.3811, 0.7255, 0.6608], ["O", 0.9193, 0.5483, 0.8566], ["O", 0.8548, 0.4822, 0.8013], ["N", 0.0867, 0.8869, 0.8553], ["Al", 0.7336, 0.314, 0.79], ["O", 0.5006, 0.3374, 0.8638], ["O", 0.6435, 0.2974, 0.9591], ["Al", 0.2776, 0.1992, 0.7377], ["N", 0.0114, 0.2109, 0.9125], ["O", 0.9586, 0.955, 0.8951], ["O", 0.5408, 0.3423, 0.7006], ["Al", 0.5982, 0.8936, 0.789], ["O", 0.8483, 0.0924, 0.7147], ["O", 0.5198, 0.0324, 0.9603], ["N", 0.7727, 0.1232, 0.6567], ["N", 0.0736, 0.2373, 0.8028], ["Al", 0.9226, 0.6406, 0.7823], ["O", 0.5718, 0.5512, 0.8175]]}, "definitions": "The barrier for holes is the channel's valence edge less the insulator's, and that for electrons is the insulator's conduction edge less the channel's. By our own rule, the glass's valence edge passes over one filled level for every 20 anions, which in oxides usually puts it 0.2 to 0.7 eV under the highest, and with nitrogen can put it further. Its conduction edge passes over up to as many empty levels that are spread over fewer than ten atoms.", "run_times": ["r²SCAN and HSE06 on the channel's crystal (4 atoms): 11 s on 16 vCPUs (Intel Xeon).", "melt, quench and vibrations of the glass with PET-MAD, 6 runs (119 atoms): 1,850 to 2,402 s each on 4 vCPUs (AMD EPYC).", "r²SCAN relaxation of the glass in the DFT code, with no result: 1,349 s on 16 vCPUs (Intel Xeon).", "r²SCAN relaxation of the glass in the DFT code, 5 runs (119 atoms): 199 to 255 s each on 16 vCPUs (AMD EPYC, Intel Xeon).", "levels of the glass in the DFT code, once with HSE06 and twice with dielectric-dependent PBE0, 5 runs (119 atoms): 127 to 495 s each on 16 vCPUs (AMD EPYC, Intel Xeon).", "melt and quench of the insulator on the channel with PET-MAD, 10 runs (303 atoms): 681 to 2,543 s each on 16 vCPUs (AMD EPYC, Intel Xeon).", "r²SCAN relaxation of the stack in the DFT code, 10 runs (393 atoms): 301 to 726 s each on 16 vCPUs (AMD EPYC, Intel Xeon)."]}